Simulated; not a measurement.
{"formula": "SrMgRu2O8", "space_group": "P-3m1", "property": "magnetic ordering temperature, exchange couplings and magnons", "method": {"name": "r²SCAN fit to collinear orders' energies, with a classical Monte Carlo", "program": "The DFT code and UppASD 6.0.2", "known_error": "On insulators in our tests, it came within a quarter of the measured ordering temperature for 8 of 17, and was mostly too high."}, "notes": ["The couplings are from the energies of collinear orders, with the relaxed crystal held. 14 runs were made, in cells of up to 24 atoms. The k-meshes have 24 to 64 points.", "The magnons are from linear spin-wave theory without anisotropy.", "The Curie–Weiss temperature is much rougher than an ordering temperature, and can have the wrong sign where couplings compete.", "A coupling's neighbours are the number of such pairs that an atom of its first site has, on average.", "With the same couplings, quantum spins S would have mean-field and Curie–Weiss temperatures (S + 1)/S times as large as these classical ones.", "The remaining notes are on the crystal's structure and ground state.", "r²SCAN can choose the wrong magnetic order, or give one to a crystal that really has none."], "caution": "The crystal's structure or ground state is in some doubt; see the notes after the results.", "values": {"neel_temperature_K": null, "mean_field_temperature_K": 19, "curie_weiss_temperature_K": -58, "model_keeps_the_order": true, "magnon_bandwidth_meV": 9.9, "fastest_magnon_speed_km_per_s": 6.4, "slowest_magnon_speed_km_per_s": 0.44, "mean_spins_with_what_they_induce_μB": {"Ru": 2.0}, "chief_couplings": [{"pair": "Ru–Ru", "distance_Å": 4.61, "neighbours": 3, "spins": "33% opposed", "J_meV": -0.56}, {"pair": "Ru–Ru", "distance_Å": 4.86, "neighbours": 3, "spins": "67% opposed", "J_meV": -0.91}, {"pair": "Ru–Ru", "distance_Å": 5.66, "neighbours": 6, "spins": "67% opposed", "J_meV": -1.42}, {"pair": "Ru–Ru", "distance_Å": 7.3, "neighbours": 3, "spins": "opposed", "J_meV": -0.62}, {"pair": "Ru–Ru", "distance_Å": 8.88, "neighbours": 12, "spins": "33% opposed", "J_meV": -0.01}]}, "structure": {"cell": {"a": 5.657, "c": 6.851}, "sites": [["Sr", "1a", 0, 0, 0], ["Mg", "1b", 0, 0, 0.5], ["Ru", "2d", "1/3", "2/3", 0.2375], ["O", "2d", "1/3", "2/3", 0.9815], ["O", "6i", 0.1587, 0.8413, 0.3034]], "relaxed_in": "r²SCAN", "starting_structure": "a calculated one from the Alexandria database"}, "ground_state": {"method": "r²SCAN", "program": "dft", "energy_above_hull_meV_per_atom": 129, "magnetic_order": "antiferromagnetic"}, "notes_on_the_results": {"notes": ["They are fitted to E = −Σ J e·e over pairs of unit vectors, so a positive J favours parallel spins. There are 7 couplings, out to 8.9 Å, which take in those of longer bonds. Of the couplings, 2 are too small to tell from none, and taken as none. The fit misses the energies by 0.04 meV per spin, where those energies span 10 meV per spin.", "All of one atom's couplings add up to: Ru +5.02 meV. In such a sum each counts as positive where it favours this order. In the model, parallel spins lie 10 meV per spin above this order, with the structure held.", "In the model this order is stable against every small turn, so no spiral, canting or other order lies lower.", "In a classical Monte Carlo (UppASD) it orders at 8.2 K, against 19 K in mean field. In one direction the order has next to no stiffness, so the Monte Carlo's figure depends much on the shape of the sample that was simulated, and isn't given as a value.", "The remaining notes are on the crystal's structure and ground state.", "Without a U, the gap in r²SCAN of a compound with moments on an open d shell can be several times too narrow.", "The ground state leaves out spin–orbit coupling, which is strong on Ru, and can change or remove the moments, and with them the order and any gap."]}, "run_times": {"this_property": ["r²SCAN single point, 4 runs (24 atoms, 36 k-points, spin-polarised): 7 to 14 s each on 16 vCPUs (AMD EPYC), summing to 38 s.", "r²SCAN single point, 10 runs (spin-polarised): from 8 s (12 atoms, 4×4×4 k-mesh) to 31 s (24 atoms, 24 k-points) on 4 vCPUs (AMD EPYC), summing to 2.8 min.", "UppASD, classical Heisenberg Monte Carlo temperature scan with the model's ground state and spin waves (4 spins and 54 couplings per cell, supercells of some thousands of spins): 20 s on 16 vCPUs (AMD EPYC).", "Together these used 27 vCPU-minutes."]}}